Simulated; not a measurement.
{"formula": "Ag5Au2Zn4", "space_group": "C2/m", "property": "plasma frequency and Fermi velocity", "method": {"name": "r²SCAN", "program": "The DFT code and BoltzTraP2 26.3.1", "known_error": "In our tests on 28 metals, its plasma frequencies missed the measured ones by 13% in the median and were mostly too high, most of all in the magnets Fe and FeSn, at 1.7 and 2.6 times the measured."}, "notes": ["BoltzTraP2 interpolated the bands from 7405 irreducible k-points. The sums over the Fermi surface are at 300 K, without spin–orbit coupling. The plasma frequency is Drude's, unscreened. All electrons are taken to have one mean free path λ, which isn't calculated. Correlations that make electrons heavier are left out."], "values": {"plasma_frequency_eV": 7.56, "rms_fermi_velocity_1e5_m_per_s": 12.3, "resistivity_times_mean_free_path_1e-16_ohm_m2": 10.9, "lowest_plasma_frequency_eV": 6.92, "highest_plasma_frequency_eV": 7.89, "resistivity_times_mean_free_path_along_best_axis_1e-16_ohm_m2": 10.1, "resistivity_times_mean_free_path_along_worst_axis_1e-16_ohm_m2": 12.8}, "structure": {"cell": {"a": 9.205, "b": 4.047, "c": 9.694, "beta": 101.3}, "sites": [["Ag", "2a", 0, 0, 0], ["Ag", "4i", 0.2851, 0, 0.9062], ["Ag", "4i", 0.3584, 0, 0.5508], ["Au", "4i", 0.0782, 0, 0.6487], ["Zn", "4i", 0.1901, 0, 0.2755], ["Zn", "4i", 0.4447, 0, 0.1774]], "relaxed_in": "r²SCAN", "starting_structure": "a calculated one from the Alexandria database"}, "ground_state": {"method": "r²SCAN", "program": "dft", "energy_above_hull_meV_per_atom": 27, "magnetic_order": "none"}, "notes_on_the_results": {"notes": ["The plasma frequency is 7.89 eV at 9° from [10−1], 7.84 along b and 6.92 at 6° from [101], with a root mean square of 7.56. On their own k-mesh, these sums have 0.23 states per eV and atom at the Fermi level.", "The resistivity times λ is 10.1 × 10⁻¹⁶ Ω m² at 15° from [10−1], 10.2 along b and 12.8 at 12° from [101], with a harmonic mean of 10.9."]}, "run_times": {"this_property": ["r²SCAN single point with band energies, 18 runs (11 atoms, 288 k-points): from 15 s (bands at 128 k-points) to 36 s (bands at 925 k-points) on 16 vCPUs (AMD EPYC), summing to 8.8 min.", "BoltzTraP2, band interpolation and Boltzmann transport, 4 runs (11 atoms, 7 bands): from 12 s (891 irreducible k-points) to 44 s (2,452 irreducible k-points) on 4 vCPUs (AMD EPYC), summing to 91 s.", "BoltzTraP2, band interpolation and Boltzmann transport (11 atoms, 7 bands, 7,405 irreducible k-points): 3.0 min on 32 vCPUs (AMD EPYC).", "Together these used 4.1 vCPU-hours."]}}